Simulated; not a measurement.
{"series": "Ions by the loss of OMe from HfCl(OMe)ₙ, in the gas", "what_changes": "the number of OMe ligands, n", "about": "These values are gathered from the members' own records, and the series may have further members that aren't given here. A pair of members is compared in the methods that have both. The methods disagree on it if two put it in opposite orders, each by more than any stated margin, and it's otherwise too close to tell if one is within that margin. Signs are counted likewise. A percentage is null where the mean size is within the margin. Agreement between methods doesn't show that they're right.", "quantities": [{"quantity": "the threshold at 0 K of dissociative attachment, with the electron on what is lost, in eV", "methods_and_checks": ["A threshold is the least energy that an electron has to bring for the parts at rest, with no barrier or resonance calculated, and a negative one means that the step gives out energy. Single points in PySCF, in a triple-zeta basis with diffuse functions (quadruple zeta for CCSD(T)), on ωB97X-D3(BJ) structures, with a shared spin–orbit shift and, unless the value is vertical, zero-point energy. A member may never have been made. Each ion has the lowest form that any start reached. Other isomers weren't searched for, and may lie lower. Thresholds of attachment aren't checked against measurements."], "members": [{"member": "e⁻ + HfCl(OMe) → HfCl + OCH3⁻", "note": "In the reference determinant of B2GP-PLYP-D3(BJ), HfCl is a mixture of spins (⟨S²⟩ is 0.90, against 0.75 for a pure doublet), which makes B2GP-PLYP-D3(BJ) less sure.", "ωB97M-V": 3.85, "PBE0-D3(BJ)": 3.78, "r²SCAN-D4": 3.89, "B2GP-PLYP-D3(BJ)": 4.01, "CCSD(T)": 3.91}, {"member": "e⁻ + HfCl(OMe)2 → HfCl(OMe) + OCH3⁻", "ωB97M-V": 3.43, "PBE0-D3(BJ)": 3.69, "r²SCAN-D4": 3.78, "B2GP-PLYP-D3(BJ)": 3.59, "CCSD(T)": 3.45}, {"member": "e⁻ + HfCl(OMe)3 → HfCl(OMe)2 + OCH3⁻", "ωB97M-V": 3.68, "PBE0-D3(BJ)": 3.58, "r²SCAN-D4": 3.55, "B2GP-PLYP-D3(BJ)": 3.74}], "agreement": {"margin": 0.05, "all methods": {"on_each_member's_sign": {"agree": 3, "disagree": 0}, "on_each_pair's_order": {"agree": 2, "disagree": 1}}, "PBE0-D3(BJ) against ωB97M-V": {"on_each_member's_sign": {"agree": 3, "disagree": 0}, "on_each_pair's_order": {"agree": 2, "disagree": 1}, "mean_difference": 0.03, "mean_absolute_difference_as_percent_of_the_mean_size": 3.9, "mean_absolute_difference_in_changes_between_members_as_percent_of_their_mean_size": 85.7}, "r²SCAN-D4 against ωB97M-V": {"on_each_member's_sign": {"agree": 3, "disagree": 0}, "on_each_pair's_order": {"agree": 2, "disagree": 1}, "mean_difference": 0.0867, "mean_absolute_difference_as_percent_of_the_mean_size": 4.7, "mean_absolute_difference_in_changes_between_members_as_percent_of_their_mean_size": 114.3}, "B2GP-PLYP-D3(BJ) against ωB97M-V": {"on_each_member's_sign": {"agree": 3, "disagree": 0}, "on_each_pair's_order": {"agree": 3, "disagree": 0}, "mean_difference": 0.127, "mean_absolute_difference_as_percent_of_the_mean_size": 3.5, "mean_absolute_difference_in_changes_between_members_as_percent_of_their_mean_size": 23.8}, "CCSD(T) against ωB97M-V": {"on_each_member's_sign": {"agree": 2, "disagree": 0}, "on_each_pair's_order": {"agree": 1, "disagree": 0}, "mean_difference": 0.04, "mean_absolute_difference_as_percent_of_the_mean_size": 1.1, "mean_absolute_difference_in_changes_between_members_as_percent_of_their_mean_size": 9.5}}}, {"quantity": "the threshold at 0 K of dissociative ionisation, in eV", "methods_and_checks": ["A threshold is the least energy that an electron has to bring for the parts at rest, with no barrier or resonance calculated, and a negative one means that the step gives out energy. Single points in PySCF, in a triple-zeta basis with diffuse functions (quadruple zeta for CCSD(T)), on ωB97X-D3(BJ) structures, with a shared spin–orbit shift and, unless the value is vertical, zero-point energy. A member may never have been made. Each ion has the lowest form that any start reached. Other isomers weren't searched for, and may lie lower. The check that follows covers only the members that are marked as within it. On 16 measured thresholds of dissociative ionisation (of halomethanes, three hydrides and three carbonyls), ωB97M-V is off by a mean of 0.25 eV (2.1%), which passes the limit of 3% that was set beforehand, as do its trends."], "members": [{"member": "e⁻ + HfCl(OMe) → HfCl⁺ + OCH3 + 2 e⁻", "note": "In ωB97M-V, HfCl⁺ is a mixture of spins (⟨S²⟩ is 0.39, against 0.00 for a pure singlet), and no energy is corrected for that.", "ωB97M-V": 12.3, "PBE0-D3(BJ)": 12.07, "r²SCAN-D4": 12.11, "B2GP-PLYP-D3(BJ)": 12.48, "CCSD(T)": 12.53}, {"member": "e⁻ + HfCl(OMe)2 → HfCl(OMe)⁺ + OCH3 + 2 e⁻", "ωB97M-V": 11.87, "PBE0-D3(BJ)": 11.7, "r²SCAN-D4": 11.76, "B2GP-PLYP-D3(BJ)": 11.91, "CCSD(T)": 12.0}, {"member": "e⁻ + HfCl(OMe)3 → HfCl(OMe)2⁺ + OCH3 + 2 e⁻", "ωB97M-V": 11.64, "PBE0-D3(BJ)": 11.47, "r²SCAN-D4": 11.47, "B2GP-PLYP-D3(BJ)": 11.7}], "agreement": {"margin": 0.05, "all methods": {"on_each_member's_sign": {"agree": 3, "disagree": 0}, "on_each_pair's_order": {"agree": 3, "disagree": 0}}, "PBE0-D3(BJ) against ωB97M-V": {"on_each_member's_sign": {"agree": 3, "disagree": 0}, "on_each_pair's_order": {"agree": 3, "disagree": 0}, "mean_difference": -0.19, "mean_absolute_difference_as_percent_of_the_mean_size": 1.6, "mean_absolute_difference_in_changes_between_members_as_percent_of_their_mean_size": 9.1}, "r²SCAN-D4 against ωB97M-V": {"on_each_member's_sign": {"agree": 3, "disagree": 0}, "on_each_pair's_order": {"agree": 3, "disagree": 0}, "mean_difference": -0.157, "mean_absolute_difference_as_percent_of_the_mean_size": 1.3, "mean_absolute_difference_in_changes_between_members_as_percent_of_their_mean_size": 12.1}, "B2GP-PLYP-D3(BJ) against ωB97M-V": {"on_each_member's_sign": {"agree": 3, "disagree": 0}, "on_each_pair's_order": {"agree": 3, "disagree": 0}, "mean_difference": 0.0933, "mean_absolute_difference_as_percent_of_the_mean_size": 0.8, "mean_absolute_difference_in_changes_between_members_as_percent_of_their_mean_size": 21.2}, "CCSD(T) against ωB97M-V": {"on_each_member's_sign": {"agree": 2, "disagree": 0}, "on_each_pair's_order": {"agree": 1, "disagree": 0}, "mean_difference": 0.18, "mean_absolute_difference_as_percent_of_the_mean_size": 1.5, "mean_absolute_difference_in_changes_between_members_as_percent_of_their_mean_size": 23.3}}}, {"quantity": "the threshold at 0 K of dissociative attachment, with the electron on what remains, in eV", "methods_and_checks": ["A threshold is the least energy that an electron has to bring for the parts at rest, with no barrier or resonance calculated, and a negative one means that the step gives out energy. Single points in PySCF, in a triple-zeta basis with diffuse functions (quadruple zeta for CCSD(T)), on ωB97X-D3(BJ) structures, with a shared spin–orbit shift and, unless the value is vertical, zero-point energy. A member may never have been made. Each ion has the lowest form that any start reached. Other isomers weren't searched for, and may lie lower. Thresholds of attachment aren't checked against measurements."], "members": [{"member": "e⁻ + HfCl(OMe) → HfCl⁻ + OCH3", "ωB97M-V": 4.99, "PBE0-D3(BJ)": 4.64, "r²SCAN-D4": 4.68, "B2GP-PLYP-D3(BJ)": 5.15, "CCSD(T)": 5.07}, {"member": "e⁻ + HfCl(OMe)2 → HfCl(OMe)⁻ + OCH3", "ωB97M-V": 4.23, "PBE0-D3(BJ)": 4.25, "r²SCAN-D4": 4.39, "B2GP-PLYP-D3(BJ)": 4.41, "CCSD(T)": 4.32}, {"member": "e⁻ + HfCl(OMe)3 → HfCl(OMe)2⁻ + OCH3", "ωB97M-V": 4.53, "PBE0-D3(BJ)": 4.42, "r²SCAN-D4": 4.48, "B2GP-PLYP-D3(BJ)": 4.6}], "agreement": {"margin": 0.05, "all methods": {"on_each_member's_sign": {"agree": 3, "disagree": 0}, "on_each_pair's_order": {"agree": 3, "disagree": 0}}, "PBE0-D3(BJ) against ωB97M-V": {"on_each_member's_sign": {"agree": 3, "disagree": 0}, "on_each_pair's_order": {"agree": 3, "disagree": 0}, "mean_difference": -0.147, "mean_absolute_difference_as_percent_of_the_mean_size": 3.5, "mean_absolute_difference_in_changes_between_members_as_percent_of_their_mean_size": 48.7}, "r²SCAN-D4 against ωB97M-V": {"on_each_member's_sign": {"agree": 3, "disagree": 0}, "on_each_pair's_order": {"agree": 3, "disagree": 0}, "mean_difference": -0.0667, "mean_absolute_difference_as_percent_of_the_mean_size": 3.8, "mean_absolute_difference_in_changes_between_members_as_percent_of_their_mean_size": 61.8}, "B2GP-PLYP-D3(BJ) against ωB97M-V": {"on_each_member's_sign": {"agree": 3, "disagree": 0}, "on_each_pair's_order": {"agree": 3, "disagree": 0}, "mean_difference": 0.137, "mean_absolute_difference_as_percent_of_the_mean_size": 3.0, "mean_absolute_difference_in_changes_between_members_as_percent_of_their_mean_size": 14.5}, "CCSD(T) against ωB97M-V": {"on_each_member's_sign": {"agree": 2, "disagree": 0}, "on_each_pair's_order": {"agree": 1, "disagree": 0}, "mean_difference": 0.085, "mean_absolute_difference_as_percent_of_the_mean_size": 1.8, "mean_absolute_difference_in_changes_between_members_as_percent_of_their_mean_size": 1.3}}}]}